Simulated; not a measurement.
{"formula": "BiIrS2", "space_group": "R-3m", "property": "plasma frequency and Fermi velocity", "method": {"name": "r²SCAN", "program": "The DFT code and BoltzTraP2 26.3.1", "known_error": "In our tests on 28 metals, its plasma frequencies missed the measured ones by 13% in the median and were mostly too high, most of all in the magnets Fe and FeSn, at 1.7 and 2.6 times the measured."}, "notes": ["BoltzTraP2 interpolated the bands from 728 irreducible k-points. The sums over the Fermi surface are at 300 K, without spin–orbit coupling. The plasma frequency is Drude's, unscreened. All electrons are taken to have one mean free path λ, which isn't calculated. Correlations that make electrons heavier are left out."], "values": {"plasma_frequency_eV": 4.65, "rms_fermi_velocity_1e5_m_per_s": 11.1, "resistivity_times_mean_free_path_1e-16_ohm_m2": 25.7, "lowest_plasma_frequency_eV": 0.54, "highest_plasma_frequency_eV": 5.68, "resistivity_times_mean_free_path_along_best_axis_1e-16_ohm_m2": 17.2, "resistivity_times_mean_free_path_along_worst_axis_1e-16_ohm_m2": null}, "structure": {"cell": {"a": 3.566, "c": 24.17}, "sites": [["Bi", "3a", 0, 0, 0], ["Ir", "3b", 0, 0, 0.5], ["S", "6c", 0, 0, 0.1181]], "relaxed_in": "r²SCAN", "starting_structure": "a calculated one from the Open Quantum Materials Database"}, "ground_state": {"method": "r²SCAN", "program": "dft", "energy_above_hull_meV_per_atom": 39, "magnetic_order": "none"}, "notes_on_the_results": {"notes": ["The plasma frequency is 5.68 eV in the ab plane and 0.54 along c, with a root mean square of 4.65. On their own k-mesh, these sums have 0.15 states per eV and atom at the Fermi level.", "The resistivity times λ is 17.2 × 10⁻¹⁶ Ω m² in the ab plane and 1500 along c, with a harmonic mean of 25.7. A product of over 999 isn't given as a value, since it is only rough, and the k-mesh's noise can make it far too low.", "The remaining notes are on the crystal's structure and ground state.", "Spin–orbit coupling takes the ground state's density of states at the Fermi level from 0.16 to 0.20 per eV per atom."]}, "run_times": {"this_property": ["r²SCAN single point with band energies, 4 runs (4 atoms, 578 k-points): from 11 s (bands at 111 k-points) to 16 s (bands at 320 k-points) on 4 vCPUs (AMD EPYC), summing to 54 s.", "r²SCAN single point with band energies (4 atoms, 578 k-points, bands at 728 k-points): 9 s on 16 vCPUs (AMD EPYC).", "BoltzTraP2, band interpolation and Boltzmann transport, 3 runs (4 atoms, 3 bands): from 7 s (111 irreducible k-points) to 8 s (728 irreducible k-points) on 4 vCPUs (AMD EPYC), summing to 22 s.", "Together these used 7.5 vCPU-minutes."]}}